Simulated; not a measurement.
{"formula": "LaAl", "space_group": "Pbcm", "property": "optical response and colour of a metal", "method": {"name": "r²SCAN", "program": "dft", "known_error": "In our tests on 21 metals, its reflectance near 633 nm missed the measured one by 4 percentage points in the median, but by 19 to 28 in copper, TiN and AuAl₂, and in an earlier test by 38 in VN."}, "notes": ["The spectrum is that of independent particles, without local fields or spin–orbit coupling. The free electrons' damping isn't calculated, but taken as 0.1 eV. The transitions between bands are smeared by 0.1 eV, and their lifetimes, which would smooth peaks and dips, are left out.", "A reflectance is a flat surface's at normal incidence, and the colour is that of its mirror reflection in daylight. They and ε are means over polarisations. The film is free-standing and has that mean ε, and the sunlight is AM1.5G. The sphere is far smaller than the wavelength, and a value for a range is a mean over photon energy.", "r²SCAN misplaces the f levels of La, so the transitions from or to them are unreliable.", "The lowest plasmon is taken as the first energy at which ε₁ rises through zero with an ε₂ under 2, or under 5 if that zero is sharp. The strongest peak of energy loss can lie far higher. Over 8 eV ε₁ often grazes zero, so the plasmon can be many eV wide, and another zero could have counted. Its energy hasn't been tested against measurement."], "values": {"unscreened_plasma_energy_of_free_electrons_eV": 1.71, "least_unscreened_plasma_energy_over_polarisations_eV": 1.47, "polarisation_of_plasmon_and_onset": "along c", "lowest_plasmon_eV": 11.96, "interband_onset_eV": null, "reflectance_percent": {"450 nm": 62, "550 nm": 62, "633 nm": 61, "650 nm": 61}, "permittivity_at_633_nm": {"ε1": -3.7, "ε2": 27}, "interband_ε2": {"0.5 eV": 66, "0.75 eV": 64, "1 eV": 54, "1.25 eV": 41, "1.5 eV": 33, "2 eV": 27, "3 eV": 12, "5 eV": 7.7}, "plasmonic_quality_−ε1/ε2_at_633_nm": 0.14, "colour_CIELAB": {"L*": 83, "a*": -1, "b*": 0, "C*": 1}, "sunlight_absorbed_by_an_opaque_piece_percent": 37, "daylight_through_a_10_nm_film_percent": 18, "width_of_hyperbolic_range_eV": 0.0, "absorption_of_a_small_sphere_in_water_um2_per_um3": {"400 to 700 nm": 14, "700 to 1350 nm": 4.0}, "mean_interband_ε2_from_800_to_2500_nm": 52}, "structure": {"cell": {"a": 6.079, "b": 12.079, "c": 5.819}, "sites": [["La", "4d", 0.0896, 0.1629, 0.25], ["La", "4d", 0.334, 0.4934, 0.25], ["Al", "4c", 0.5763, 0.25, 0], ["Al", "4d", 0.1707, 0.8962, 0.25]], "relaxed_in": "r²SCAN", "starting_structure": "a guess, made by putting other elements into another crystal's structure, and relaxing or resizing it with learned potentials"}, "ground_state": {"method": "r²SCAN", "program": "dft", "energy_above_hull_meV_per_atom": 0, "magnetic_order": "none"}, "notes_on_the_results": {"notes": ["The free electrons' plasma energy is 1.71 eV (1.5 along a, 1.5 along b and 2.1 along c). The plasmon is given for light polarised along c, where the crystal conducts best. That polarisation's ε₁ first rises through zero at 0.15 eV, but with an ε₂ of 205 that is too damped to count as a plasmon. The lowest zero that is sharp, or has little loss, is the plasmon at 11.96 eV.", "For light polarised along c, the ε₂ of the transitions between bands is already over 1 at 0.3 eV, the lowest energy that is looked at, so no onset is given. A clear window, in which it stays under 1 just above the plasmon, is looked for only where the plasmon lies under 5 eV.", "At 633 nm, depending on the polarisation, it reflects 61% along a, 58% along b and 63% along c, a contrast of 5 points.", "The absorption of a small sphere of it in water has no strong, clear peak between 0.5 and 5 eV, but rises to 69 μm² per μm³ by 5 eV. The sphere's plasmon needs ε₁ near −3.5 and a small ε₂.", "From 1.03 eV to 1.53 eV, ε₁ is negative for one polarisation and positive for another. But to count as hyperbolic it has to be larger in size than ε₂ in both, and no such range is 0.05 eV wide. Within that stretch it comes nearest at 1.27 eV, where ε is 4.5 + 43i along a, −3.2 + 37i along b and −4.6 + 43i along c."]}, "run_times": {"this_property": ["r²SCAN single point with independent-particle optics (16 atoms, 144 k-points, 72-point k-mesh for the optics, 271 bands, k·p interpolation between the k-points): 91 s on 16 vCPUs (Intel Xeon)."]}}